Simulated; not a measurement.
{"formula": "Ba5Sn2Te2", "space_group": "Cmce", "property": "refractive index and optical absorption", "method": {"name": "r²SCAN+rVV10 by independent particles, moved to HSE06's gap, without excitons, local fields, phonons or spin–orbit coupling", "program": "dft", "known_error": "In our tests on 54 crystals with direct gaps over 1.2 eV, it missed the refractive index measured below the gap by 3% on average, while Abbe numbers were about a quarter too high, and absorption near the edge was often only half the measured."}, "notes": ["If p, d or f levels of Te form a band edge, spin–orbit coupling mixes them, which can brighten a weak or forbidden transition, though not one that parity forbids, and can shrink the spread between polarisations.", "Coordinates of k are in the reciprocal axes of the conventional cell.", "The remaining notes are on the crystal's structure and ground state.", "Without spin–orbit coupling, a narrow gap in r²SCAN+rVV10 of a compound of Sb, Te, Hg or Tl can be too wide as well as too narrow."], "structure": {"cell": {"a": 17.668, "b": 9.13, "c": 9.142}, "sites": [["Ba", "4a", 0, 0, 0], ["Ba", "16g", 0.1373, 0.1723, 0.331], ["Sn", "8f", 0, 0.1161, 0.6157], ["Te", "8d", 0.203, 0, 0]], "relaxed_in": "r²SCAN+rVV10", "starting_structure": "a guess, made by putting other elements into another crystal's structure, and relaxing or resizing it with learned potentials"}, "values": {"refractive_index_at_long_wavelengths": 3.27, "electronic_permittivity": 10.7, "refractive_index_at_589_nm": 3.47, "refractive_index_at_589_nm_by_polarisation": {"along a": 3.37, "along b": 3.6, "along c": 3.51}, "birefringence_at_long_wavelengths": 0.249, "birefringence_at_589_nm": 0.236, "abbe_number": null, "onset_of_direct_absorption_at_1_per_μm_eV": 0.85, "onset_above_band_gap_eV": 0.02, "onset_of_direct_absorption_at_10_per_μm_eV": 1.33, "direct_absorption_at_589_nm_per_μm": 35, "efficiency_of_an_ideal_solar_cell_0.5_μm_thick_by_direct_absorption_percent": 25.8}, "ground_state": {"method": "r²SCAN+rVV10", "program": "dft", "energy_above_hull_meV_per_atom": 0, "magnetic_order": "none"}, "notes_on_the_results": {"notes": ["Every transition is moved up by 0.24 eV, which makes the least direct gap 0.84 eV, as in HSE06. That is also its band gap, to within 0.02 eV.", "The transition across r²SCAN+rVV10's least direct gap, at a point near k = (0, 0.51, 0.45), is weak: its Kane energy 2|p|²/m is 0.38 eV, as a mean over polarisations (0.00 along a, 0.41 along b and 0.74 along c). That is summed over the 2 transitions within about 0.03 eV of the lowest. The first transition at that point whose mean Kane energy is 1 eV or more lies 1.43 eV higher.", "Some polarisation reaches 1 per μm at 0.84 eV, and at 1.10 eV all of them do, a spread of 0.26 eV. By axis, it is first reached at 1.10 eV along a, 0.84 eV along b and 0.84 eV along c.", "Up to 8 eV, the mean ε₂, smoothed by 0.1 eV, has peaks of 12 at 2.1 eV and 8.9 at 4.5 eV.", "Light of 589 nm lies above the direct gap, so the index there is the real part of a complex one, which we haven't tested and which can change fast with the wavelength. The mean index doesn't rise from 656 nm to 486, where it is 3.90 and 2.61, so it has no Abbe number.", "Sunlight (AM1.5G) offers 53.1 mA/cm² above the band gap of 0.82 eV, of which a film 500 nm thick on a mirror, with no reflection at its front, absorbs 51.9. With only the radiative loss of a perfect absorber with that gap, a film's efficiency would be 25.8%.", "The onsets share the error of HSE06's gap. In our tests on 27 semiconductors to which it gave under 1 eV, HSE06 missed the measured gap by 0.2 eV on average."]}, "run_times": {"this_property": ["HSE06 single point with band energies (18 atoms, 3×3×3 k-mesh, bands at 9 k-points): 45 s on 32 vCPUs (AMD EPYC).", "r²SCAN+rVV10 single point with independent-particle optics (18 atoms, 48 k-points, 24-point k-mesh for the optics, 282 bands, k·p interpolation between the k-points): 65 s on 16 vCPUs (Intel Xeon).", "r²SCAN+rVV10 single point with independent-particle optics (18 atoms, 48 k-points, 1 k-point for the optics, 82 empty bands): 39 s on 16 vCPUs (AMD EPYC).", "Together these used 52 vCPU-minutes."]}}